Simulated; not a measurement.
{"formula": "MgRhIn4", "space_group": "Pmma", "property": "electric field gradients and quadrupole couplings", "method": {"name": "r²SCAN", "program": "dft", "known_error": "In our tests on 74 crystals, 83 quadrupole couplings of various elements lay typically 10% from the measured ones, and within 25% four times in five, though small ones can be far off."}, "notes": ["The gradients are for atoms at rest. Vzz is the tensor's principal value of largest size. A coupling is the size of eQVzz/h, for the isotope's tabulated quadrupole moment Q (Stone, IAEA, INDC(NDS)-0833, 2021). A site's number counts its element's sites in the structure's order.", "Spin–orbit coupling is left out, which can move the gradients at and beside In. In our tests it moved some heavy elements' by next to nothing, and Bi's in Bi₂Se₃ by over half."], "caution": "Some of these results are doubtful; see the notes after them.", "values": {"sites": {"Mg": {"Vzz_1e21_V_per_m2": -1.77, "asymmetry": 0.38, "isotope": "25Mg", "quadrupole_coupling_size_MHz": 8.54, "highest_NQR_line_MHz": 2.49}, "Rh": {"Vzz_1e21_V_per_m2": null}, "In1": {"Vzz_1e21_V_per_m2": -24.0, "asymmetry": 0.38, "Vzz_axis": "towards a neighbouring Rh", "isotope": "115In", "quadrupole_coupling_size_MHz": 448, "highest_NQR_line_MHz": 73.8}, "In2": {"Vzz_1e21_V_per_m2": 3.02, "asymmetry": 0.17, "Vzz_axis": "along a", "isotope": "115In", "quadrupole_coupling_size_MHz": 56.3, "highest_NQR_line_MHz": 9.37}, "In3": {"Vzz_1e21_V_per_m2": 8.75, "asymmetry": 0.13, "Vzz_axis": "at 78° to its shortest bond (to Rh)", "isotope": "115In", "quadrupole_coupling_size_MHz": 163, "highest_NQR_line_MHz": 27.2}}}, "structure": {"cell": {"a": 8.906, "b": 4.161, "c": 7.155}, "sites": [["Mg", "2e", 0.25, 0, 0.428], ["Rh", "2e", 0.25, 0, 0.8015], ["In", "2a", 0, 0, 0], ["In", "2f", 0.25, 0.5, 0.0889], ["In", "4j", 0.0665, 0.5, 0.6834]], "relaxed_in": "r²SCAN", "starting_structure": "a guess, made by putting other elements into another crystal's structure, and relaxing or resizing it with learned potentials"}, "ground_state": {"method": "r²SCAN", "program": "dft", "energy_above_hull_meV_per_atom": 25, "magnetic_order": "none"}, "notes_on_the_results": {"notes": ["In 10²¹ V/m², Vzz comes out as −0.93 (asymmetry 0.71) at Rh. That isn't given as a value, since it changes much with the k-points.", "At In2, a coarser mesh of k-points changes the gradient by 9%.", "By Löwdin's projections, In1's p orbital along the axis of Vzz holds 0.81 electrons, and the two across it 0.61 each on average; In2's p orbital along the axis of Vzz holds 0.67 electrons, and the two across it 0.77 each on average; In3's p orbital along the axis of Vzz holds 0.72 electrons, and the two across it 0.77 each on average. These counts move charge from anions to cations, so they compare only between sites with like neighbours, and to about 0.03 electron. In our tests such counts followed large changes of a gradient, but not always those of about 10%.", "At Mg, a coarser mesh of k-points may change the gradient by up to a quarter, or by 0.04 × 10²¹ V/m² where it is small.", "The remaining notes are on the crystal's structure and ground state.", "Another structure of this formula, one from Alexandria in space group I4/mcm, lies 14 meV per atom below the crystal."]}, "run_times": {"this_property": ["r²SCAN single point with electric field gradients (12 atoms, 756 k-points): 18 s on 16 vCPUs (AMD EPYC).", "r²SCAN single point with electric field gradients (12 atoms, 320 k-points): 85 s on 4 vCPUs (Intel Xeon).", "r²SCAN single point (12 atoms, 320 k-points): 62 s on 4 vCPUs (Intel Xeon).", "Together these used 15 vCPU-minutes."]}}